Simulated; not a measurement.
{"formula": "InSiTe", "space_group": "R-3m", "property": "point defect", "of": {"defect": "In vacancy"}, "method": {"name": "HSE06 supercell at one k-point, with the atoms held where r²SCAN+rVV10 left them after a search in PBEsol, and corrected for its size", "program": "VASP 6.6.1, with our DFT code for the band gap and the permittivities, and pydefect 0.10.1 for the correction"}, "notes": ["Charges from +3 to −1 were calculated, in a supercell of 48 atoms whose images lie 10.9 Å apart. There, at one mean-value k-point, away from Γ, VASP relaxed 17 defect structures with PBEsol, and then, with r²SCAN+rVV10, the best at each charge that the defect held. A relaxation stops, often at its first step in the second functional, once it is predicted to gain under 4 meV more in the first or 8 meV in the second, and that gain is counted. One that runs out of steps may have up to 50 meV left. The size correction (after Kumagai and Oba) uses a static permittivity of 9.0 to 12.2 by axis.", "Only the nearest neighbours are listed, so longer bonds may be left out.", "The remaining notes are on the crystal's structure and ground state.", "Without spin–orbit coupling, a narrow gap in r²SCAN+rVV10 of a compound of Sb, Te, Hg or Tl can be too wide as well as too narrow.", "With spin–orbit coupling a gap in r²SCAN+rVV10 is usually too narrow, so it needn't be nearer the real one than the gap without."], "caution": "The crystal's structure or ground state is in some doubt; see the notes after the results.", "structure": {"cell": {"a": 4.104, "c": 36.788}, "sites": [["In", "6c", 0, 0, 0.2463], ["Si", "6c", 0, 0, 0.1761], ["Te", "6c", 0, 0, 0.3799]], "relaxed_in": "r²SCAN+rVV10", "starting_structure": "a guess, made by putting other elements into a structure that a learned potential had relaxed, and scaling its cell"}, "values": {"host_band_gap_eV": 0.9, "stable_charges": [0, -1], "transition_levels": [{"charges": "0/-1", "above_valence_band_eV": 0.12, "below_conduction_band_eV": 0.78}]}, "ground_state": {"method": "r²SCAN+rVV10", "program": "our DFT code", "energy_above_hull_meV_per_atom": 100, "magnetic_order": "none"}, "notes_on_the_results": {"notes": ["VASP then ran HSE06 on three of the defect's structures and on the perfect cell, with the atoms held. Those are the states that were stable in r²SCAN or might become so, and the hybrid hasn't tested any other charge. The valence-band top is the perfect cell's highest level, moved by r²SCAN's step from its k-point to the true top, and the gap of 0.9 eV is HSE06's by our DFT code. These values leave out spin–orbit coupling, which narrows the ground state's gap by 0.11 eV.", "As the Fermi level rises through the gap, the defect's charge goes from 0 to −1. (0/−1) lies 0.12 eV above the valence-band top and 0.78 eV below the conduction-band bottom. No positive state was found to be stable in the gap (though the crossing (+1/0) lies only 0.25 eV inside the valence band).", "Counting from the valence-band top, the study from r²SCAN+rVV10's energies, in the same gap, has (0/−1) at 0.17 eV.", "At a charge of 0, with one unpaired electron and 52% of the atoms' spin on one Te, one Te atom nearby moves 1.9 Å towards the site, and then has 1 Si at 2.67 Å and 2 In at 2.90 to 2.97 Å. At a charge of −1, one Te atom nearby moves 1.9 Å towards the site, and then has 1 Si at 2.66 Å and 2 In at 2.89 Å.", "The remaining notes are on the crystal's structure and ground state.", "The crystal's relaxation moved far from the starting structure."], "on_the_method": {"known_error": "This sort of defect wasn't checked systematically, but donors' levels deeper than 0.1 eV were 0.3 eV from measured ones on average, and anion vacancies' 0.5 eV."}}, "run_times": {"this_property": ["Our DFT code, r²SCAN single point, 2 runs (6 atoms): 5 s (256 k-points) and 7 s (64 k-points) on 4 vCPUs (AMD EPYC).", "Our DFT code, r²SCAN single point with band energies, 2 runs (6 atoms, 128 k-points): 5 s (bands at 3 k-points) and 8 s (bands at 89 k-points) on 4 vCPUs (AMD EPYC).", "Our DFT code, HSE06 single point with band energies (6 atoms, 100 k-points, bands at 1 k-point): 41 s on 16 vCPUs (AMD EPYC).", "Our DFT code, r²SCAN single point with band energies (6 atoms, 98 k-points, bands at 4 k-points): 6 s on 4 vCPUs (AMD EPYC).", "Our DFT code, r²SCAN DFPT Γ-point phonons, permittivity and Born charges with their ground state (6 atoms, 256 k-points, further k-points of its own for the field's response): 70 s on 16 vCPUs (AMD EPYC).", "pydefect, finite-size charge corrections, 20 runs: 2 to 4 s each on 4 vCPUs, summing to 53 s.", "Its runs, timed or not, include those on the perfect crystal, and the semilocal search for the defect's structures."]}}